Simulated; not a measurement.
{"formula": "BaFe12O19", "space_group": "P6_3/mmc", "property": "an insulator's band gap by Slater's half-occupation idea, a semilocal stand-in for GW", "method": {"name": "the DFT-1/2 method, starting from the crystal as relaxed in r²SCAN+U (U = 2.5 eV on Fe)", "program": "VASP 6.6.1; Quantum ESPRESSO 7.5 for the free atoms' tabulated potentials", "run_in": "PBEsol-1/2", "in_general": "Ferreira, Marques and Teles's method (2008) adds to PBEsol the change in an atom's potential on losing half an electron, cut off to give the widest gap. It is self-consistent, without spin–orbit coupling. Quantum ESPRESSO's atomic code gives that change in the potential, and VASP the levels. Our own scripts trim the change, add it to the PAW data, choose the shells and radii, and find the band edges.", "caveats": ["Its base functional and its rule for d shells were kept here partly because the alternatives overshot measured gaps further, and this crystal may have been among those compared."]}, "caution": "Some of these results are doubtful; see the notes after them.", "structure": {"cell": {"a": 5.912, "c": 23.184}, "sites": [["Ba", "2c", "1/3", "2/3", 0.25], ["Fe", "2a", 0, 0, 0], ["Fe", "2b", 0, 0, 0.25], ["Fe", "4f", "1/3", "2/3", 0.5273], ["Fe", "4f", "1/3", "2/3", 0.6904], ["Fe", "12k", 0.1686, 0.3372, 0.1083], ["O", "4e", 0, 0, 0.1514], ["O", "4f", "1/3", "2/3", 0.0548], ["O", "6h", 0.818, 0.636, 0.25], ["O", "12k", 0.1566, 0.3132, 0.5521], ["O", "12k", 0.4977, -0.0046, 0.1494]], "relaxed_in": "r²SCAN+U (U = 2.5 eV on Fe)", "starting_structure": "a measured one from the Crystallography Open Database"}, "values": {"band_gap_in_PBEsol-1/2_in_eV": 0.93, "excess_of_the_least_direct_gap_over_the_band_gap_in_PBEsol-1/2_in_eV": 0.3}, "notes_on_the_results": {"notes": ["Band gap in PBEsol-1/2, by VASP, on the structure and in the magnetic order that r²SCAN+U gave: 0.93 eV, from the top of the valence bands at a point near k = (0.05, 0, 0) in the majority spin to the bottom of the conduction bands at Γ in the other. At their nearest, the two edges' k-points lie 0.06 Å⁻¹ apart. The least direct gap within one spin is 1.24 eV, at Γ. Here k is in the reciprocal axes of the conventional cell.", "In plain PBEsol, the valence top's projection on the atoms' orbitals is 53% O p and 46% Fe d. Half an electron was taken from O 2p.", "The radii were scanned on a coarser k-mesh, where plain PBEsol gives no gap, and its bands overlap by at least 0.16 eV. With O 2p's potential cut off at 1.30, 1.52 and 1.77 Å, the gap is 0.87, 0.94 and 0.75 eV, against 0.00 without it, so 1.46 Å was taken, at the peak of a curve through those. With Fe 3d's potential cut off at 0.48, 0.56 and 0.66 Å, the gap is 0.92, 0.90 and 0.85 eV, against 0.93 without it, so it was left out.", "With the correction, the projection is 52% Fe d and 46% O p at the valence top, and 91% Fe d at the conduction bottom. Both edges have much Fe d in them. The correction lowers all of a shell's orbitals alike, so the method is unreliable for such a gap.", "The method is poor for magnets. In our tests the gaps of Fe₂O₃, MnO and NiO lay 0.6, 1.6 and 3.3 eV under the measured ones, Cr₂O₃'s wasn't widened, and CoO's and EuO's stayed closed. Both spins have the same correction here, but Doumont, Tran and Blaha (2019) did little better on the first five with one that depends on the spin.", "Band gap in r²SCAN+U itself, by our DFT code in the ground state: 1.80 eV, from the top of the valence bands at Γ in the majority spin to the bottom of the conduction bands at Γ in the other.", "Moments within atomic spheres in PBEsol-1/2: Fe 3.67 to 3.92 μB (r²SCAN+U has 3.73 to 3.96), O 0.02 to 0.31 μB (r²SCAN+U has 0.03 to 0.38)."], "on_the_method": {"caveats": ["With the correction, the projection is 52% Fe d and 46% O p at the valence top, and 91% Fe d at the conduction bottom. Both edges have much Fe d in them. The correction lowers all of a shell's orbitals alike, so the method is unreliable for such a gap.", "The method is poor for magnets. In our tests the gaps of Fe₂O₃, MnO and NiO lay 0.6, 1.6 and 3.3 eV under the measured ones, Cr₂O₃'s wasn't widened, and CoO's and EuO's stayed closed. Both spins have the same correction here, but Doumont, Tran and Blaha (2019) did little better on the first five with one that depends on the spin."]}}, "run_times": {"this_calculation": ["VASP, PBEsol-1/2 ground state and band-edge search, with the coarser runs that choose the correction (64 atoms, 16 k-points, spin-polarised): 5.4 h on 60 vCPUs (AMD EPYC)."]}}